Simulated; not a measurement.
{"formula": "Na2Rh2GeS6", "space_group": "C2/m", "property": "effective masses", "method": {"name": "r²SCAN without spin–orbit coupling or phonons, as the bare bands' conductivity masses, averaged over each edge's carriers at 300 K", "program": "The DFT code and BoltzTraP2 26.3.1", "known_error": "We have no test on the edges of a gap that may lie between d levels, whose masses depend strongly on the functional."}, "notes": ["A carrier's mass is the harmonic mean over directions.", "The distance to the next band is the least at one k-point, among the states within 0.1 eV of the edge.", "Coordinates of k are in the reciprocal axes of the conventional cell.", "The remaining notes are on the crystal's structure and ground state.", "The gap in r²SCAN is typically 20 to 30% too narrow, by our tests."], "structure": {"cell": {"a": 6.101, "b": 10.642, "c": 6.874, "beta": 107.31}, "sites": [["Na", "4g", 0, 0.1659, 0], ["Rh", "4h", 0, 0.3326, 0.5], ["Ge", "2c", 0, 0, 0.5], ["S", "4i", 0.2722, 0, 0.3091], ["S", "8j", 0.233, 0.1702, 0.6912]], "relaxed_in": "r²SCAN", "starting_structure": "a calculated one from the Alexandria database"}, "values": {"electron_mass_mₑ": 0.97, "electron_masses_by_direction_mₑ": {"along b": 0.69, "at 14° from [10−1]": 0.83, "at 7° from [101]": 2.3}, "electron_density_of_states_mass_mₑ": 2.4, "effective_density_of_conduction_states_at_300_K_per_cm3": 9.3e+19, "conduction_bottom_at": "near k = (0.18, 0.52, 0.12)", "distance_to_the_next_conduction_band_eV": 0.2, "hole_mass_mₑ": 2.1, "hole_masses_by_direction_mₑ": {"along b": 1.7, "along a": 1.9, "normal to the ab plane": 3.0}, "hole_density_of_states_mass_mₑ": 3.5, "effective_density_of_valence_states_at_300_K_per_cm3": 1.6e+20, "valence_top_at": "near k = (0.57, 0, −0.64)", "distance_to_the_next_valence_band_eV": 0.01}, "ground_state": {"method": "r²SCAN", "program": "dft", "energy_above_hull_meV_per_atom": 0, "magnetic_order": "none"}, "run_times": {"this_property": ["r²SCAN single point with band energies, 2 runs (11 atoms, 45 k-points): 13 s (bands at 2 k-points) and 16 s (bands at 77 k-points) on 4 vCPUs (Intel Xeon).", "r²SCAN single point with band energies, 4 runs (11 atoms, 45 k-points): from 6 s (bands at 281 k-points) to 15 s (bands at 320 k-points) on 16 vCPUs, summing to 41 s.", "BoltzTraP2, band interpolation and Boltzmann transport (11 atoms, 7 bands, 582 irreducible k-points): 7 s on 4 vCPUs (Intel Xeon).", "Together these used 13 vCPU-minutes."]}}